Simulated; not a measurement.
{"formula": "La3Pd2Cu3", "space_group": "Cmcm", "property": "Bader charges", "method": {"name": "r²SCAN, with Bader's analysis of the density", "program": "our DFT code", "known_error": "In our tests on over 100 crystals, our DFT code's and VASP's mean charges of an element differed by 0.01 e in the median, and by about 0.3 e at most, in perchlorates, where our DFT code's match a calculation with all the electrons."}, "notes": ["Sites are numbered by element in the order of the structure's list, and are given only where an element's atoms differ by 0.05 e or more.", "A Bader charge is not an oxidation state: in a salt it's usually smaller, and in an alloy it also counts how the atoms share the space.", "Our own script averages the atoms' charges, and gives any maximum of the density on a bond between two like atoms of a non-metal or metalloid to those atoms.", "Electrons between the atoms, as in an electride, count as an atom's unless the density has a maximum there."], "values": {"mean_charges_e": {"La": 1.44, "Pd": -1.15, "Cu": -0.67}, "charges_of_unlike_sites_e": {"La1": 1.39, "La2": 1.46, "Cu1": -0.9, "Cu2": -0.56}, "mean_basin_volumes_Å3": {"La": 23.5, "Pd": 24.5, "Cu": 20.6}}, "structure": {"cell": {"a": 4.214, "b": 10.772, "c": 15.954}, "sites": [["La", "4c", 0, 0.1098, 0.25], ["La", "8f", 0, 0.3777, 0.0898], ["Pd", "8f", 0, 0.3205, 0.6164], ["Cu", "4c", 0, 0.8229, 0.25], ["Cu", "8f", 0, 0.0856, 0.0491]], "relaxed_in": "r²SCAN", "starting_structure": "a calculated one from the Alexandria database"}, "ground_state": {"method": "r²SCAN", "program": "our DFT code", "energy_above_hull_meV_per_atom": 29, "magnetic_order": "none"}, "run_times": {"this_property": ["Our DFT code, r²SCAN single point with Bader charges (16 atoms, 288 k-points): 32 s on 16 vCPUs (Intel Xeon)."]}}